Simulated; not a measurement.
{"formula": "Mg3ZnBr8", "space_group": "R-3m", "property": "band gap", "method": {"name": "HSE06, without phonons or spin–orbit coupling, but for the values that name the coupling", "program": "dft"}, "notes": ["The change that spin–orbit coupling makes to the gap is from HSE06 made self-consistent with it."], "structure": {"cell": {"a": 7.606, "c": 18.804}, "sites": [["Mg", "9d", 0.5, 0, 0.5], ["Zn", "3b", 0, 0, 0.5], ["Br", "6c", 0, 0, 0.2466], ["Br", "18h", 0.1643, 0.8357, 0.5793]], "relaxed_in": "r²SCAN+rVV10", "starting_structure": "a calculated one from the Alexandria database"}, "values": {"band_gap_eV": 4.53, "gap_type": "direct", "valence_top_at": "Γ", "conduction_bottom_at": "Γ", "least_direct_gap_eV": 4.53, "band_gap_with_spin_orbit_eV": 4.37, "least_direct_gap_with_spin_orbit_eV": 4.37}, "ground_state": {"method": "r²SCAN+rVV10", "program": "dft", "energy_above_hull_meV_per_atom": 14, "band_gap_eV": 3.79, "magnetic_order": "none"}, "notes_on_the_results": {"notes": ["The remaining notes are on the crystal's structure and ground state.", "The crystal's relaxation began in space group C2/m with 12 atoms in the primitive cell, and ended within 0.03 Å of the higher symmetry of space group R-3m."], "on_the_method": {"known_error": "In our tests on ten ionic halides to which it gave 4 to 6 eV, HSE06 was 1.1 to 2.6 eV narrower than the measured band gap."}}, "run_times": {"this_property": ["HSE06 single point with band energies (12 atoms, 16 k-points, bands at 3 k-points): 14 s on 16 vCPUs (AMD EPYC).", "r²SCAN+SOC single point with band energies (12 atoms, 24 k-points, with a search for the band edges over many further k-points): 9 s on 16 vCPUs (AMD EPYC).", "HSE06+SOC single point (12 atoms, 16 k-points): 32 s on 16 vCPUs (AMD EPYC).", "r²SCAN single point, 2 runs (12 atoms): 14 s (3×3×3 k-mesh) and 33 s (5×5×5 k-mesh) on 4 vCPUs (Intel Xeon).", "r²SCAN single point with band energies (12 atoms, 3×3×3 k-mesh, bands at 77 k-points): 7 s on 16 vCPUs (AMD EPYC).", "r²SCAN single point with band energies (12 atoms, 3×3×3 k-mesh, bands at 11 k-points): 8 s on 4 vCPUs (AMD EPYC).", "Together these used 20 vCPU-minutes."]}}